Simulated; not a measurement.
{"formula": "C4H5FO2", "space_group": "P2_1/c", "property": "orbital make-up of the electronic states", "method": {"name": "r²SCAN+rVV10, with Löwdin's projections of the states", "program": "our DFT code", "known_error": "In our tests on 61 crystals, our DFT code and VASP agreed within 0.05 eV on a centre and 1 point on a share nine times in ten, but another choice of orbitals often changes a share by 10 to 60% of itself, and typically moves a centre by 0.1 eV, or by 0.3 for an early metal's d and 0.7 for a metal's p."}, "notes": ["Our DFT code projects the states on free atoms' orbitals, made orthogonal by Löwdin's method, and our own script averages over energy, so counts and shares are approximate.", "A shell's centre is the mean energy of the middle 80% of its filled states, over all its element's atoms, and its marks are the means around their 10% and 90% points. Its count includes its share of the bonds, so a formally empty shell has one too.", "What a shell has below the lowest energy that is counted, as in the 2s bands of N, O and F, is left out, so its count can be short.", "Energies are from the valence-band top, and states are counted down to −12 eV. A shell may have gaps between its marks, so its centre is a mean and needn't be a level. Weight in a distant band can pull a mark far out, and the centre too.", "The shares of the highest filled and the lowest empty state are means over any states that are degenerate with them. Those within 0.3 eV can differ, since a flatter band nearby can outweigh that state.", "The rest of the states lies in shells that aren't named, such as most elements' outer s, or in no orbital, as between the atoms.", "The remaining notes are on the crystal's structure and ground state.", "In a crystal of molecules, the gap in r²SCAN+rVV10 was typically 35 to 45% narrower than by G₀W₀ in our tests."], "values": {"filled_shells": {"C 2p": {"electrons_per_atom": 2.5, "centre_eV": -4.69, "lower_mark_eV": -8.4, "upper_mark_eV": -0.9}, "H 1s": {"electrons_per_atom": 0.6, "centre_eV": -5.12, "lower_mark_eV": -9.6, "upper_mark_eV": -3.0}, "O 2p": {"electrons_per_atom": 4.6, "centre_eV": -4.08, "lower_mark_eV": -8.4, "upper_mark_eV": -1.0}, "F 2p": {"electrons_per_atom": 5.3, "centre_eV": -5.32, "lower_mark_eV": -9.2, "upper_mark_eV": -2.9}}, "shares_within_0.3_eV_of_the_valence_band_top_percent": {"C 2p": 63, "O 2p": 32, "H 1s": 2, "F 2p": 1, "the rest": 1}, "shares_within_0.3_eV_of_the_conduction_band_bottom_percent": {"C 2p": 65, "O 2p": 23, "H 1s": 6, "F 2p": 3, "the rest": 3}, "shares_of_the_highest_filled_state_percent": {"C 2p": 64, "O 2p": 31, "H 1s": 2, "F 2p": 2, "the rest": 1}, "shares_of_the_lowest_empty_state_percent": {"C 2p": 65, "O 2p": 21, "H 1s": 7, "F 2p": 3, "the rest": 4}}, "structure": {"cell": {"a": 5.018, "b": 9.771, "c": 9.727, "beta": 112.7}, "sites": [["C", "4e", 0.02, 0.0147, 0.2453], ["C", "4e", 0.2365, 0.1069, 0.2444], ["C", "4e", 0.3526, 0.736, 0.6175], ["C", "4e", 0.4124, 0.169, 0.374], ["H", "4e", 0.1539, 0.7331, 0.0262], ["H", "4e", 0.2304, 0.0844, 0.4909], ["H", "4e", 0.2658, 0.1271, 0.1421], ["H", "4e", 0.3217, 0.7334, 0.7222], ["H", "4e", 0.406, 0.6332, 0.5925], ["O", "4e", 0.0414, 0.0216, 0.6514], ["O", "4e", 0.3878, 0.1496, 0.5033], ["F", "4e", 0.1375, 0.0392, 0.8921]], "relaxed_in": "r²SCAN+rVV10", "starting_structure": "a measured one from the Crystallography Open Database"}, "ground_state": {"method": "r²SCAN+rVV10", "program": "our DFT code", "energy_above_hull_meV_per_atom": 218, "magnetic_order": "none"}, "notes_on_the_results": {"notes": ["The remaining notes are on the crystal's structure and ground state.", "Its volume ends 8% smaller than in the measured structure from which it began. The calculation leaves out thermal and zero-point expansion."]}, "run_times": {"this_property": ["Our DFT code, r²SCAN+rVV10 single point with density of states (48 atoms, 45 k-points, 462-point k-mesh for the density of states): 61 s on 16 vCPUs (AMD EPYC)."]}}